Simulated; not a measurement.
{"formula": "Sc2Mg2Cu2AgZn", "space_group": "P-4m2", "property": "electric field gradients and quadrupole couplings", "method": {"name": "r²SCAN", "program": "dft", "known_error": "In our tests on 74 crystals, 83 quadrupole couplings of various elements lay typically 10% from the measured ones, and within 25% four times in five, though small ones can be far off."}, "notes": ["The gradients are for atoms at rest. Vzz is the tensor's principal value of largest size. A coupling is the size of eQVzz/h, for the isotope's tabulated quadrupole moment Q (Stone, IAEA, INDC(NDS)-0833, 2021). A site's number counts its element's sites in the structure's order."], "caution": "Some of these results are doubtful; see the notes after them.", "values": {"sites": {"Sc": {"Vzz_1e21_V_per_m2": -0.31, "asymmetry": 0.88, "isotope": "45Sc", "quadrupole_coupling_size_MHz": 1.65, "highest_NQR_line_MHz": 0.325}, "Mg": {"Vzz_1e21_V_per_m2": -0.09, "asymmetry": 0.97, "isotope": "25Mg", "quadrupole_coupling_size_MHz": 0.448, "highest_NQR_line_MHz": 0.119}, "Cu1": {"Vzz_1e21_V_per_m2": -0.73, "asymmetry": 0.0, "Vzz_axis": "along c", "isotope": "63Cu", "quadrupole_coupling_size_MHz": 3.91, "highest_NQR_line_MHz": 1.95}, "Cu2": {"Vzz_1e21_V_per_m2": 0.61, "asymmetry": 0.0, "Vzz_axis": "along c", "isotope": "63Cu", "quadrupole_coupling_size_MHz": 3.22, "highest_NQR_line_MHz": 1.61}, "Ag": {"Vzz_1e21_V_per_m2": -0.03}, "Zn": {"Vzz_1e21_V_per_m2": -0.02}}}, "structure": {"cell": {"a": 4.584, "c": 6.507}, "sites": [["Sc", "2g", 0, 0.5, 0.256], ["Mg", "2g", 0, 0.5, 0.7482], ["Cu", "1a", 0, 0, 0], ["Cu", "1c", 0.5, 0.5, 0.5], ["Ag", "1b", 0.5, 0.5, 0], ["Zn", "1d", 0, 0, 0.5]], "relaxed_in": "r²SCAN", "starting_structure": "a calculated one from the Open Quantum Materials Database"}, "ground_state": {"method": "r²SCAN", "program": "dft", "energy_above_hull_meV_per_atom": 25, "magnetic_order": "none"}, "notes_on_the_results": {"notes": ["At Cu2, a coarser mesh of k-points changes the gradient by 7%.", "By Löwdin's projections, Cu1's d orbitals hold 9.77 electrons, and dxy + dx²−y² − (dxz + dyz)/2 − dz² is 0.00, with z along the axis of Vzz; Cu2's d orbitals hold 9.76 electrons, and dxy + dx²−y² − (dxz + dyz)/2 − dz² is 0.00, with z along the axis of Vzz. These counts move charge from anions to cations, so they compare only between sites with like neighbours, and to about 0.03 electron. A positive imbalance makes Vzz more positive, but uneven p orbitals, which aren't counted, often outweigh it.", "At Sc, Mg, Ag and Zn, a coarser mesh of k-points may change the gradient by up to a quarter, or by 0.04 × 10²¹ V/m² where it is small.", "At Ag the asymmetry comes out as 0.00. Only Vzz is given as a value, and it shows only that the gradient is near zero, since in a metal so small a one may be mostly the k-mesh's noise.", "At Zn the asymmetry comes out as 0.00, and 67Zn's coupling and highest NQR line as 0.05 and 0.015 MHz. Only Vzz is given as a value, and it shows only that the gradient is near zero, since in a metal so small a one may be mostly the k-mesh's noise.", "Where the asymmetry is near 1, Vzz's sign and axis say little."]}, "run_times": {"this_property": ["r²SCAN single point with electric field gradients (8 atoms, 2,916 k-points): 27 s on 16 vCPUs (AMD EPYC).", "r²SCAN single point with electric field gradients (8 atoms, 1,372 k-points): 53 s on 4 vCPUs (AMD EPYC).", "r²SCAN single point (8 atoms, 640 k-points): 42 s on 4 vCPUs (AMD EPYC).", "Together these used 14 vCPU-minutes."]}}